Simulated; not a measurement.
{"series": "Responses to fields and strains: GaN with 3n Zn on cation sites and n W on cation sites, in a cell of 48 formula units, stress-free", "what_changes": "the number n", "about": "These values are gathered from the members' own records, and the series may have further members that aren't given here. A pair of members is compared in the methods that have both. The methods disagree on it if two put it in opposite orders, each by more than any stated margin, and it's otherwise too close to tell if one is within that margin. Signs are counted likewise. A percentage is null where the mean size is within the margin. Agreement between methods doesn't show that they're right.", "quantities": [{"quantity": "the wurtzite phase's static permittivity along c", "methods_and_checks": ["DFT, for one domain at 0 K, from structures that the learned potential PET-MAD proposed. Each functional has its own relaxations. Against measurements, the static permittivity of stress-free cells in r²SCAN+rVV10 had errors of +0 to +1% (2 values) in GaN."], "members": [{"member": "n = 0 (Ga48N48)", "r²SCAN+rVV10": 10.54, "r²SCAN": 10.63, "PBEsol": 11.19, "LDA": 10.7, "HSE06": 10.28}, {"member": "n = 1 (Ga44Zn3WN48)", "r²SCAN+rVV10": 11.51, "r²SCAN": 11.64, "PBEsol": 12.32, "LDA": 11.79, "HSE06": 11.29}, {"member": "n = 2 (Ga40Zn6W2N48)", "r²SCAN+rVV10": 12.58, "r²SCAN": 12.74, "PBEsol": 13.54, "LDA": 13.0, "HSE06": 12.37}, {"member": "n = 4 (Ga32Zn12W4N48)", "note": "Its own record lists a doubt. In r²SCAN+rVV10 and r²SCAN the wurtzite phase's gap is under 0.6 eV, where a functional's error in the gap can weigh heavily on the responses.", "r²SCAN+rVV10": 13.29, "r²SCAN": 13.43, "HSE06": 12.87}, {"member": "n = 6 (Ga24Zn18W6N48)", "note": "No value in r²SCAN+rVV10. Its gap is under 0.3 eV, so no response was calculated.", "HSE06": 16.36}], "agreement": {"margin": 0.05, "all methods": {"on_each_member's_sign": {"agree": 4, "disagree": 0}, "on_each_pair's_order": {"agree": 6, "disagree": 0}}, "r²SCAN+rVV10 against HSE06": {"on_each_member's_sign": {"agree": 4, "disagree": 0}, "on_each_pair's_order": {"agree": 6, "disagree": 0}, "mean_difference": 0.278, "mean_absolute_difference_as_percent_of_the_mean_size": 2.4, "mean_absolute_difference_in_changes_between_members_as_percent_of_their_mean_size": 7.6}, "r²SCAN against HSE06": {"on_each_member's_sign": {"agree": 4, "disagree": 0}, "on_each_pair's_order": {"agree": 6, "disagree": 0}, "mean_difference": 0.408, "mean_absolute_difference_as_percent_of_the_mean_size": 3.5, "mean_absolute_difference_in_changes_between_members_as_percent_of_their_mean_size": 7.3}, "PBEsol against HSE06": {"on_each_member's_sign": {"agree": 3, "disagree": 0}, "on_each_pair's_order": {"agree": 3, "disagree": 0}, "mean_difference": 1.04, "mean_absolute_difference_as_percent_of_the_mean_size": 9.2, "mean_absolute_difference_in_changes_between_members_as_percent_of_their_mean_size": 12.4}, "LDA against HSE06": {"on_each_member's_sign": {"agree": 3, "disagree": 0}, "on_each_pair's_order": {"agree": 3, "disagree": 0}, "mean_difference": 0.517, "mean_absolute_difference_as_percent_of_the_mean_size": 4.6, "mean_absolute_difference_in_changes_between_members_as_percent_of_their_mean_size": 10.0}}}, {"quantity": "the wurtzite phase's e33, in C/m²", "methods_and_checks": ["DFT, for one domain at 0 K, from structures that the learned potential PET-MAD proposed. Each functional has its own relaxations. This quantity wasn't checked against measurements in GaN."], "members": [{"member": "n = 0 (Ga48N48)", "r²SCAN+rVV10": 0.79, "r²SCAN": 0.73, "PBEsol": 0.75, "LDA": 0.81, "HSE06": 0.77}, {"member": "n = 1 (Ga44Zn3WN48)", "r²SCAN+rVV10": 0.78, "r²SCAN": 0.7, "PBEsol": 0.74, "LDA": 0.83, "HSE06": 0.71}, {"member": "n = 2 (Ga40Zn6W2N48)", "r²SCAN+rVV10": 0.8, "r²SCAN": 0.7, "PBEsol": 0.76, "LDA": 0.86, "HSE06": 0.7}, {"member": "n = 4 (Ga32Zn12W4N48)", "note": "Its own record lists a doubt. In r²SCAN+rVV10 and r²SCAN the wurtzite phase's gap is under 0.6 eV, where a functional's error in the gap can weigh heavily on the responses.", "r²SCAN+rVV10": 0.75, "r²SCAN": 0.65, "HSE06": 0.62}, {"member": "n = 6 (Ga24Zn18W6N48)", "note": "No value in r²SCAN+rVV10. Its gap is under 0.3 eV, so no response was calculated.", "HSE06": 0.57}], "agreement": {"margin": 0.015, "all methods": {"on_each_member's_sign": {"agree": 4, "disagree": 0}, "on_each_pair's_order": {"agree": 3, "disagree": 2, "too_close_to_tell": 1}}, "r²SCAN+rVV10 against HSE06": {"on_each_member's_sign": {"agree": 4, "disagree": 0}, "on_each_pair's_order": {"agree": 3, "disagree": 0, "too_close_to_tell": 3}, "mean_difference": 0.08, "mean_absolute_difference_as_percent_of_the_mean_size": 11.4, "mean_absolute_difference_in_changes_between_members_as_percent_of_their_mean_size": 78.3}, "r²SCAN against HSE06": {"on_each_member's_sign": {"agree": 4, "disagree": 0}, "on_each_pair's_order": {"agree": 5, "disagree": 0, "too_close_to_tell": 1}, "mean_difference": -0.005, "mean_absolute_difference_as_percent_of_the_mean_size": 2.9, "mean_absolute_difference_in_changes_between_members_as_percent_of_their_mean_size": 47.8}, "PBEsol against HSE06": {"on_each_member's_sign": {"agree": 3, "disagree": 0}, "on_each_pair's_order": {"agree": 0, "disagree": 0, "too_close_to_tell": 3}, "mean_difference": 0.0233, "mean_absolute_difference_as_percent_of_the_mean_size": 5.0, "mean_absolute_difference_in_changes_between_members_as_percent_of_their_mean_size": 114.3}, "LDA against HSE06": {"on_each_member's_sign": {"agree": 3, "disagree": 0}, "on_each_pair's_order": {"agree": 0, "disagree": 2, "too_close_to_tell": 1}, "mean_difference": 0.107, "mean_absolute_difference_as_percent_of_the_mean_size": 14.7, "mean_absolute_difference_in_changes_between_members_as_percent_of_their_mean_size": 171.4}}}, {"quantity": "the wurtzite phase's d33 with its plane clamped, in pm/V", "methods_and_checks": ["DFT, for one domain at 0 K, from structures that the learned potential PET-MAD proposed. Each functional has its own relaxations. This quantity wasn't checked against measurements in GaN."], "members": [{"member": "n = 0 (Ga48N48)", "r²SCAN+rVV10": 1.96, "r²SCAN": 1.82, "PBEsol": 1.96, "LDA": 1.98, "HSE06": 1.92}, {"member": "n = 1 (Ga44Zn3WN48)", "r²SCAN+rVV10": 2.08, "r²SCAN": 1.88, "PBEsol": 2.1, "LDA": 2.18, "HSE06": 1.91}, {"member": "n = 2 (Ga40Zn6W2N48)", "r²SCAN+rVV10": 2.3, "r²SCAN": 2.05, "PBEsol": 2.33, "LDA": 2.43, "HSE06": 2.05}, {"member": "n = 4 (Ga32Zn12W4N48)", "note": "Its own record lists a doubt. In r²SCAN+rVV10 and r²SCAN the wurtzite phase's gap is under 0.6 eV, where a functional's error in the gap can weigh heavily on the responses.", "r²SCAN+rVV10": 2.34, "r²SCAN": 2.08, "HSE06": 2.0}, {"member": "n = 6 (Ga24Zn18W6N48)", "note": "No value in r²SCAN+rVV10. Its gap is under 0.3 eV, so no response was calculated.", "HSE06": 2.44}], "agreement": {"margin": 0.05, "all methods": {"on_each_member's_sign": {"agree": 4, "disagree": 0}, "on_each_pair's_order": {"agree": 4, "disagree": 0, "too_close_to_tell": 2}}, "r²SCAN+rVV10 against HSE06": {"on_each_member's_sign": {"agree": 4, "disagree": 0}, "on_each_pair's_order": {"agree": 4, "disagree": 0, "too_close_to_tell": 2}, "mean_difference": 0.2, "mean_absolute_difference_as_percent_of_the_mean_size": 10.2, "mean_absolute_difference_in_changes_between_members_as_percent_of_their_mean_size": 196.0}, "r²SCAN against HSE06": {"on_each_member's_sign": {"agree": 4, "disagree": 0}, "on_each_pair's_order": {"agree": 4, "disagree": 0, "too_close_to_tell": 2}, "mean_difference": -0.0125, "mean_absolute_difference_as_percent_of_the_mean_size": 2.7, "mean_absolute_difference_in_changes_between_members_as_percent_of_their_mean_size": 114.0}, "PBEsol against HSE06": {"on_each_member's_sign": {"agree": 3, "disagree": 0}, "on_each_pair's_order": {"agree": 2, "disagree": 0, "too_close_to_tell": 1}, "mean_difference": 0.17, "mean_absolute_difference_as_percent_of_the_mean_size": 8.7, "mean_absolute_difference_in_changes_between_members_as_percent_of_their_mean_size": 171.4}, "LDA against HSE06": {"on_each_member's_sign": {"agree": 3, "disagree": 0}, "on_each_pair's_order": {"agree": 2, "disagree": 0, "too_close_to_tell": 1}, "mean_difference": 0.237, "mean_absolute_difference_as_percent_of_the_mean_size": 12.1, "mean_absolute_difference_in_changes_between_members_as_percent_of_their_mean_size": 228.6}}}, {"quantity": "the wurtzite phase's thickness coupling kt², in %", "methods_and_checks": ["DFT, for one domain at 0 K, from structures that the learned potential PET-MAD proposed. Each functional has its own relaxations. This quantity wasn't checked against measurements in GaN."], "members": [{"member": "n = 0 (Ga48N48)", "r²SCAN+rVV10": 1.6, "r²SCAN": 1.4, "PBEsol": 1.5, "LDA": 1.7, "HSE06": 1.6}, {"member": "n = 1 (Ga44Zn3WN48)", "r²SCAN+rVV10": 1.6, "r²SCAN": 1.3, "PBEsol": 1.4, "LDA": 1.7, "HSE06": 1.3}, {"member": "n = 2 (Ga40Zn6W2N48)", "r²SCAN+rVV10": 1.6, "r²SCAN": 1.3, "PBEsol": 1.5, "LDA": 1.8, "HSE06": 1.3}, {"member": "n = 4 (Ga32Zn12W4N48)", "note": "Its own record lists a doubt. In r²SCAN+rVV10 and r²SCAN the wurtzite phase's gap is under 0.6 eV, where a functional's error in the gap can weigh heavily on the responses.", "r²SCAN+rVV10": 1.5, "r²SCAN": 1.1, "HSE06": 1.1}, {"member": "n = 6 (Ga24Zn18W6N48)", "note": "No value in r²SCAN+rVV10. Its gap is under 0.3 eV, so no response was calculated.", "HSE06": 0.9}], "agreement": {"margin": 0.15, "all methods": {"on_each_member's_sign": {"agree": 4, "disagree": 0}, "on_each_pair's_order": {"agree": 0, "disagree": 0, "too_close_to_tell": 6}}, "r²SCAN+rVV10 against HSE06": {"on_each_member's_sign": {"agree": 4, "disagree": 0}, "on_each_pair's_order": {"agree": 0, "disagree": 0, "too_close_to_tell": 6}, "mean_difference": 0.25, "mean_absolute_difference_as_percent_of_the_mean_size": 18.9, "mean_absolute_difference_in_changes_between_members_as_percent_of_their_mean_size": 80.0}, "r²SCAN against HSE06": {"on_each_member's_sign": {"agree": 4, "disagree": 0}, "on_each_pair's_order": {"agree": 3, "disagree": 0, "too_close_to_tell": 3}, "mean_difference": -0.05, "mean_absolute_difference_as_percent_of_the_mean_size": 3.8, "mean_absolute_difference_in_changes_between_members_as_percent_of_their_mean_size": 40.0}, "PBEsol against HSE06": {"on_each_member's_sign": {"agree": 3, "disagree": 0}, "on_each_pair's_order": {"agree": 0, "disagree": 0, "too_close_to_tell": 3}, "mean_difference": 0.0667, "mean_absolute_difference_as_percent_of_the_mean_size": 9.5, "mean_absolute_difference_in_changes_between_members_as_percent_of_their_mean_size": 100.0}, "LDA against HSE06": {"on_each_member's_sign": {"agree": 3, "disagree": 0}, "on_each_pair's_order": {"agree": 0, "disagree": 0, "too_close_to_tell": 3}, "mean_difference": 0.333, "mean_absolute_difference_as_percent_of_the_mean_size": 23.8, "mean_absolute_difference_in_changes_between_members_as_percent_of_their_mean_size": 133.3}}}, {"quantity": "the wurtzite phase's C33, in GPa", "methods_and_checks": ["DFT, for one domain at 0 K, from structures that the learned potential PET-MAD proposed. Each functional has its own relaxations. Against measurements, the stiffness of stress-free cells in r²SCAN+rVV10 had errors of −2 to +5% (5 values) in GaN."], "members": [{"member": "n = 0 (Ga48N48)", "r²SCAN+rVV10": 404.0, "r²SCAN": 399.0, "PBEsol": 382.0, "LDA": 409.0, "HSE06": 401.0}, {"member": "n = 1 (Ga44Zn3WN48)", "r²SCAN+rVV10": 374.0, "r²SCAN": 369.0, "PBEsol": 353.0, "LDA": 379.0, "HSE06": 370.0}, {"member": "n = 2 (Ga40Zn6W2N48)", "r²SCAN+rVV10": 348.0, "r²SCAN": 343.0, "PBEsol": 328.0, "LDA": 352.0, "HSE06": 342.0}, {"member": "n = 4 (Ga32Zn12W4N48)", "note": "Its own record lists a doubt. In r²SCAN+rVV10 and r²SCAN the wurtzite phase's gap is under 0.6 eV, where a functional's error in the gap can weigh heavily on the responses.", "r²SCAN+rVV10": 319.0, "r²SCAN": 314.0, "HSE06": 312.0}, {"member": "n = 6 (Ga24Zn18W6N48)", "note": "No value in r²SCAN+rVV10. Its gap is under 0.3 eV, so no response was calculated.", "HSE06": 232.0}], "agreement": {"margin": 1.5, "all methods": {"on_each_member's_sign": {"agree": 4, "disagree": 0}, "on_each_pair's_order": {"agree": 6, "disagree": 0}}, "r²SCAN+rVV10 against HSE06": {"on_each_member's_sign": {"agree": 4, "disagree": 0}, "on_each_pair's_order": {"agree": 6, "disagree": 0}, "mean_difference": 5.0, "mean_absolute_difference_as_percent_of_the_mean_size": 1.4, "mean_absolute_difference_in_changes_between_members_as_percent_of_their_mean_size": 4.7}, "r²SCAN against HSE06": {"on_each_member's_sign": {"agree": 4, "disagree": 0}, "on_each_pair's_order": {"agree": 6, "disagree": 0}, "mean_difference": 0.0, "mean_absolute_difference_as_percent_of_the_mean_size": 0.4, "mean_absolute_difference_in_changes_between_members_as_percent_of_their_mean_size": 4.7}, "PBEsol against HSE06": {"on_each_member's_sign": {"agree": 3, "disagree": 0}, "on_each_pair's_order": {"agree": 3, "disagree": 0}, "mean_difference": -16.7, "mean_absolute_difference_as_percent_of_the_mean_size": 4.5, "mean_absolute_difference_in_changes_between_members_as_percent_of_their_mean_size": 8.5}, "LDA against HSE06": {"on_each_member's_sign": {"agree": 3, "disagree": 0}, "on_each_pair's_order": {"agree": 3, "disagree": 0}, "mean_difference": 9.0, "mean_absolute_difference_as_percent_of_the_mean_size": 2.4, "mean_absolute_difference_in_changes_between_members_as_percent_of_their_mean_size": 3.4}}}]}